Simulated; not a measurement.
{"formula": "Na3Ce2ScSe6", "space_group": "C2/m", "property": "altermagnetism and spin splitting", "method": {"name": "r²SCAN+rVV10", "program": "dft", "known_error": "Its classing of a given order agreed with a second analysis for all 137 antiferromagnets in our tests, so it is as sure as the calculated order and structure."}, "notes": ["These values belong to the calculated collinear order, which may well not be the real one, and another order would have others.", "The remaining notes are on the crystal's structure and ground state.", "r²SCAN leaves the 4f electron of trivalent Ce at the Fermi level, which can make an insulator a metal. A partly filled 4f shell has several states in r²SCAN, and a calculation can end in one that is up to 0.1 eV per atom above the lowest.", "Beside the open 4f shell of trivalent Ce, Eu or Yb, the gap in r²SCAN+rVV10 usually opens at the 4f levels, and was 4 to 8 times too narrow in our tests on five oxides.", "r²SCAN+rVV10 can choose the wrong magnetic order, or give one to a crystal that really has none."], "caution": "The crystal's structure or ground state is in some doubt; see the notes after the results.", "structure": {"cell": {"a": 7.232, "b": 12.534, "c": 7.259, "beta": 109.51}, "sites": [["Na", "2a", 0, 0, 0], ["Na", "4g", 0, 0.3312, 0], ["Ce", "4h", 0, 0.1664, 0.5], ["Sc", "2d", 0, 0.5, 0.5], ["Se", "4i", 0.2658, 0, 0.7317], ["Se", "8j", 0.2345, 0.3435, 0.734]], "relaxed_in": "r²SCAN+rVV10", "starting_structure": "a calculated one from the Alexandria database"}, "values": {"is_altermagnet": false, "largest_spin_moment_within_a_sphere_μB": 1.01}, "ground_state": {"method": "r²SCAN+rVV10", "program": "dft", "energy_above_hull_meV_per_atom": 20, "magnetic_order": "antiferromagnetic", "kind_of_order_is_decided_in_this_method": false}, "notes_on_the_results": {"notes": ["In the calculated order, spins are opposed in all of the Ce–Ce pairs at 4.18 Å. The real crystal's pattern can be another.", "It isn't an altermagnet, since an inversion takes one spin's atoms to the other's, which makes the two spins' bands the same at every k-point. None of the orders that were searched is one.", "The remaining notes are on the crystal's structure and ground state.", "The magnetic order is undecided, since the lowest states are too close to rank with confidence.", "The gap depends on the order: in r²SCAN+rVV10 and on the same k-points, another state, with a net moment of 2.0 μB per formula unit, has a gap that is 0.10 eV narrower."]}}